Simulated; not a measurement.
{"formula": "FrK3H4", "space_group": "I4/mmm", "property": "refractive index and optical absorption", "method": {"name": "r²SCAN+rVV10 by independent particles, moved to HSE06's gap, without excitons, local fields, phonons or spin–orbit coupling", "program": "dft", "known_error": "In our tests on 54 crystals with direct gaps over 1.2 eV, it missed the refractive index measured below the gap by 3% on average, while Abbe numbers were about a quarter too high, and absorption near the edge was often only half the measured."}, "notes": ["The onsets share the error of HSE06's gap. In our tests on 150 semiconductors to which it gave 1 to 4 eV, HSE06 missed the measured gap by 0.3 eV on average, and was up to about 1 eV too narrow in ionic ones.", "Coordinates of k are in the reciprocal axes of the conventional cell.", "The remaining notes are on the crystal's structure and ground state.", "Nearly all the compounds of Fr from which the hull is built are copies of like elements' compounds, so a missing competing phase is likelier than usual.", "The gap in r²SCAN+rVV10 is typically 20 to 30% too narrow, by our tests.", "With spin–orbit coupling a gap in r²SCAN+rVV10 is usually too narrow, so it needn't be nearer the real one than the gap without."], "caution": "Some of these results are doubtful; see the notes after them.", "values": {"refractive_index_at_long_wavelengths": 1.66, "electronic_permittivity": 2.74, "refractive_index_at_589_nm": 1.71, "refractive_index_at_589_nm_by_polarisation": {"across c": 1.72, "along c": 1.7}, "birefringence_at_long_wavelengths": 0.013, "birefringence_at_589_nm": 0.015, "abbe_number": 16, "onset_of_direct_absorption_at_1_per_μm_eV": 3.46, "onset_above_band_gap_eV": 0.16, "onset_of_direct_absorption_at_10_per_μm_eV": 4.11, "direct_absorption_at_589_nm_per_μm": 0, "efficiency_of_an_ideal_solar_cell_0.5_μm_thick_by_direct_absorption_percent": 1.5}, "structure": {"cell": {"a": 5.929, "c": 11.635}, "sites": [["Fr", "2a", 0, 0, 0], ["K", "2b", 0, 0, 0.5], ["K", "4d", 0, 0.5, 0.25], ["H", "4c", 0, 0.5, 0], ["H", "4e", 0, 0, 0.2698]], "relaxed_in": "r²SCAN+rVV10", "starting_structure": "a guess, made by putting other elements into another crystal's structure, with its cell estimated from like compounds, by learned potentials and a fit to DFT's volumes"}, "ground_state": {"method": "r²SCAN+rVV10", "program": "dft", "energy_above_hull_meV_per_atom": 42, "magnetic_order": "none"}, "notes_on_the_results": {"notes": ["Every transition is moved up by 0.65 eV, which makes the least direct gap 3.30 eV, as in HSE06. That is also its band gap.", "The transition across r²SCAN+rVV10's least direct gap, at the zone-boundary point k = (0.5, 0.5, 0), is weak: its Kane energy 2|p|²/m is 0.38 eV, as a mean over polarisations (0.00 across c and 1.1 along c). The first transition at that point whose mean Kane energy is 1 eV or more lies 0.47 eV higher.", "Some polarisation reaches 1 per μm at 3.32 eV, and at 3.77 eV all of them do, a spread of 0.45 eV. By axis, it is first reached at 3.77 eV across c and 3.32 eV along c.", "Up to 10 eV, the mean ε₂, smoothed by 0.1 eV, has peaks of 2.7 at 5.5 eV, 2.8 at 6.8 eV and 2.1 at 7.8 eV.", "Spin–orbit coupling, which is left out, narrows the least direct gap by 0.14 eV, and may move the onsets by as much."]}, "run_times": {"this_property": ["HSE06 single point with band energies (8 atoms, 75 k-points, bands at 3 k-points): 13 s on 16 vCPUs (Intel Xeon).", "r²SCAN+rVV10 single point with independent-particle optics, 2 runs (8 atoms, 75 k-points): 20 s (1 k-point for the optics, 17 empty bands) and 66 s (38 empty bands, k·p interpolation between the k-points) on 4 vCPUs (Intel Xeon).", "Together these used 9.2 vCPU-minutes."]}}